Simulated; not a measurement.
{"material": "amorphous Fe₆₉Ni₁₇P₁₄", "nominal_atomic_percent": {"Fe": 69.0, "Ni": 17.0, "P": 14.0}, "how_its_cells_were_made": "The learned potential PET-OMat-S 1.0 cooled 4 melts of about 100 atoms (starting temperature 1500 to 1700 K) at 17 to 19 K/ps, with its pressure corrected to DFT's, to 45% of their starting temperature, and then to 300 K in a few ps. VASP, in r²SCAN at one k-point, with collinear spin from a ferromagnetic start, then relaxed each glass's atoms and volume at 0 K. So fast a quench leaves more disorder than a real glass has, and the composition may really crystallise or unmix.", "cell": "Number 1 of 4. One cell's values scatter about the glass's.", "atoms_in_the_cell": {"Fe": 69, "Ni": 17, "P": 14}, "structure": {"method": "A learned potential's quench, relaxed in r²SCAN by VASP.", "cubic_cell_side_angstrom": 10.564, "positions_angstrom": {"Fe": [[9.32, 1.95, 9.3], [8.31, 7.68, 9.25], [3.85, 4.89, 9.22], [10.13, 3.61, 7.74], [2.91, 3.12, 0.86], [9.08, 2.0, 1.39], [8.69, 5.74, 4.34], [3.84, 5.39, 6.14], [10.49, 7.54, 4.96], [1.6, 5.06, 10.49], [6.79, 8.39, 7.4], [5.14, 0.34, 9.55], [7.87, 3.74, 3.17], [6.19, 6.56, 2.91], [2.9, 0.95, 10.32], [1.64, 7.48, 0.67], [1.8, 7.45, 6.84], [6.53, 6.05, 0.39], [2.58, 0.73, 2.31], [9.24, 1.34, 6.55], [9.18, 9.86, 8.14], [6.91, 1.51, 2.51], [3.61, 7.35, 2.56], [7.75, 8.05, 1.09], [2.82, 9.17, 9.09], [1.95, 5.03, 7.57], [6.9, 2.17, 5.26], [3.22, 9.58, 6.33], [2.15, 6.32, 4.64], [4.27, 7.51, 4.92], [10.52, 6.05, 8.71], [9.99, 3.32, 5.07], [9.56, 6.25, 0.26], [6.85, 2.05, 0.02], [3.94, 7.03, 10.42], [1.01, 2.61, 2.99], [1.27, 9.98, 0.46], [8.19, 6.33, 6.79], [5.51, 9.77, 5.54], [5.42, 3.77, 1.21], [10.06, 4.23, 2.04], [6.62, 10.16, 0.76], [8.53, 8.1, 3.46], [4.53, 2.57, 9.37], [9.31, 10.43, 10.54], [10.5, 5.5, 6.24], [0.75, 9.93, 6.72], [4.07, 7.36, 7.76], [0.14, 0.37, 2.32], [6.34, 4.98, 4.93], [4.75, 1.33, 1.33], [8.33, 4.91, 8.85], [5.0, 1.0, 4.0], [2.9, 1.23, 5.24], [9.05, 1.56, 3.8], [8.15, 3.94, 6.33], [0.34, 8.49, 9.3], [5.03, 1.4, 6.81], [2.92, 0.82, 7.92], [3.36, 3.14, 7.26], [2.13, 3.81, 5.09], [10.01, 8.6, 1.3], [1.74, 2.94, 9.1], [10.55, 6.72, 2.57], [5.75, 4.12, 7.26], [6.01, 9.32, 3.05], [7.99, 4.08, 0.61], [8.62, 9.0, 5.97], [3.65, 9.4, 1.03]], "Ni": [[4.53, 3.21, 5.27], [3.43, 2.81, 3.15], [1.97, 4.94, 2.51], [7.53, 10.45, 4.54], [8.44, 10.19, 2.35], [0.74, 1.95, 0.54], [3.65, 9.63, 3.71], [5.73, 8.47, 9.63], [7.18, 2.4, 8.04], [1.49, 8.8, 2.71], [1.13, 2.11, 6.81], [6.78, 7.66, 4.96], [0.73, 0.52, 8.91], [10.11, 9.87, 4.3], [6.13, 6.22, 8.66], [7.15, 0.22, 7.01], [4.24, 5.13, 3.53]], "P": [[0.54, 1.22, 4.87], [6.26, 4.11, 9.56], [10.01, 7.78, 7.27], [8.28, 5.94, 2.09], [4.88, 9.63, 7.8], [5.48, 8.03, 1.21], [0.38, 5.03, 4.02], [5.82, 6.46, 6.52], [2.17, 6.84, 9.03], [7.48, 0.36, 9.19], [1.96, 8.67, 4.8], [3.71, 5.31, 1.26], [5.65, 3.27, 3.42], [10.16, 3.93, 10.2]]}}, "density": {"method": "The volume that VASP's r²SCAN gave after the learned potential's quench.", "known_error": "Against 31 measured amorphous metals it was 3% high on average, and its root-mean-square error in a change was 9%.", "g_per_cm3": 7.44}}